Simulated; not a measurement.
{"formula": "BaCu2P2S6", "space_group": "P-1", "property": "band gap", "method": {"name": "HSE06, without phonons or spin–orbit coupling, but for the values that name the coupling", "program": "dft", "known_error": "In our tests on 80 compounds of Cu or Ag, HSE06 missed the measured gap by 0.35 eV on average, and was usually too narrow."}, "notes": ["HSE06's band edges were sought on its k-mesh, at points where the ground state's bands lie at or near their edges, and where its own levels pointed to a narrower gap. So a place that symmetry doesn't fix is usually taken from those bands, and is only rough.", "Coordinates of k are in the reciprocal axes of the conventional cell."], "structure": {"cell": {"a": 6.139, "b": 6.161, "c": 8.112, "alpha": 70.87, "beta": 80.43, "gamma": 62.43}, "sites": [["Ba", "1a", 0, 0, 0], ["Cu", "2i", 0.2182, 0.0914, 0.3797], ["P", "2i", 0.4997, 0.5032, 0.3581], ["S", "2i", 0.195, 0.8228, 0.6596], ["S", "2i", 0.1921, 0.4873, 0.3172], ["S", "2i", 0.4969, 0.8434, 0.2115]], "relaxed_in": "r²SCAN", "starting_structure": "a calculated one from the Alexandria database"}, "values": {"band_gap_eV": 2.96, "gap_type": "indirect", "valence_top_at": "zone-boundary point k = (0.5, 0, 0)", "conduction_bottom_at": "near k = (0.29, −0.29, 0.13)", "least_direct_gap_eV": 3.07, "least_direct_gap_at": "near k = (0.29, −0.3, 0.11)", "band_gap_with_spin_orbit_eV": 2.95}, "ground_state": {"method": "r²SCAN", "program": "dft", "energy_above_hull_meV_per_atom": 77, "band_gap_eV": 2.05, "magnetic_order": "none"}, "notes_on_the_results": {"notes": ["The gap with spin–orbit coupling is HSE06's, less the 0.01 eV that the coupling takes from the gap in r²SCAN on this structure."]}, "run_times": {"this_property": ["HSE06 single point with band energies (11 atoms, 40 k-points, bands at 8 k-points): 26 s on 16 vCPUs (AMD EPYC).", "r²SCAN+SOC single point with band energies (11 atoms, 40 k-points, with a search for the band edges over many further k-points): 18 s on 16 vCPUs (AMD EPYC).", "Together these used 12 vCPU-minutes.", "Of these, the runs added for a study of the band edges with spin–orbit coupling (methods run: r²SCAN+SOC) used 4.8 vCPU-minutes.", "A calculation may also rest on runs that weren't added for it."]}}